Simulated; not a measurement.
{"step": "CH3N(CH)CH3* → N(CH3)2* + CH*", "face": "θ-CuAl₂(101)", "about": "Part of a network of reactions for the thermal atomic layer deposition of CuAl2 on itself. The slab was cut from the crystal at rev-vdW-DF2's lattice (a = 6.044, c = 4.870 Å), and is 6.3 Å thick, with its lowest 42% of atoms held and Al and Cu outermost. In rev-vdW-DF2 its surface energy is 20% above that of the lowest face that was tried, (001), at chemical potentials midway between those of the film's equilibria with its two neighbouring solids. In rev-vdW-DF2's tests of this slab with Cl, CO and an adatom, a finer k-mesh than the energies' moved an energy of adsorption by up to 0.03 eV (2.5%), a wider cell (where the site was the same) by 0.01 eV (1.1%), and more held layers by 0.11 eV (10.4%), where the percentages are of those energies' mean size. By rev-vdW-DF2's static energies this ending would take up more Al even at the film's Al-poor limit, so a lone fragment here binds to a face that would probably be partly covered. The film is taken to be this form of the crystal, though it may grow in another, or be amorphous.", "method": "Plane-wave PAW DFT in our DFT code. rev-vdW-DF2 made the structures and vibrations, from starts that learned potentials proposed, and r²SCAN+rVV10, optB88-vdW and RPBE are single points on those structures. optB88-vdW is close kin to rev-vdW-DF2, so their agreement shows little, and RPBE has no dispersion, so it binds large fragments too weakly. A star marks what is adsorbed. Each fragment is alone in its cell on a clean face, where a film that grows is crowded and rough. Energies are electronic, with no zero-point energy unless they say so. The slab is Al48Cu24, with its lowest 30 atoms held, in a cell of 1.41 nm² by 22.5 Å, with a dipole correction. Its k-mesh is 2×2 shifted for structures and 3×3 shifted for energies, which are extrapolated from a Gaussian smearing of 0.2 eV. Each energy had a search for lower electronic states. rev-vdW-DF2's also tested for a magnet, and the other methods have spin only where it found one. Wavenumbers are with the slab held still, so by the reduced mass the stretch of a bond to one of its atoms is too low, by up to about half where that atom is much the lighter. Reactants and products are each at their lowest found, and apart, from runs that aren't among those timed here. Atoms count as bonded within 1.22 times the sum of their covalent radii plus 0.1 Å, and hollows of different stacking aren't told apart.", "search": "The learned potential PET-MAD began 18 scans and 40 guesses with the bonds half made, and refined the lowest, which it also tried at 24 other places. Another learned potential climbed from 32 copies of the lowest tops. DFT tried 3 of the lowest paths, and a lower one may exist. Moves between sites and conformers are taken to be faster than the step. One calculator jumped between all these structures, which is the likely cause of any warning on its trajectory's energy.", "known_errors": ["Against 15 barriers of small molecules on Ru, Rh, Ir and NiAl, derived from measurements (three are those of functionals that match molecular beams, one of them RPBE), the mean absolute error was 0.41 eV (46% of the mean size) in rev-vdW-DF2, 0.50 (55%) in r²SCAN+rVV10, 0.35 (39%) in optB88-vdW and 0.16 (18%) in RPBE. On average rev-vdW-DF2 put the 7 from the gas 0.56 eV (77%) too low, the 5 splittings on the surface 0.29 eV (31%) too low and the 3 recombinations 0.28 eV (22%) too high. In rev-vdW-DF2, 29 differences between them of over 0.2 eV (0.87 on average) were 58% off, and 86% had the right sign. So rev-vdW-DF2 missed our pass mark (0.2 eV and 25%, with differences under 50% off and 85% right in sign). RPBE met it. Trends between faces are barely tested. No measured case had a halogen, a precursor or a large ligand, or was on Mo or a silicide.", "A random 162 steps were searched again on PET-MAD alone, about three times as hard and from another seed. In rev-vdW-DF2 its top was over 0.1 eV lower (about 14% of a typical barrier) in 24, and that much higher in 11. Only 10 of the lower ones were converged saddles that lead to the products, and those were at most 0.5 eV lower.", "As a test of the program alone, VASP made r²SCAN+rVV10 single points on the same structures for 1099 steps of smaller fragments without spin. Its barriers differed from our DFT code's by a mean 0.004 eV (0.6% of their mean size), and by at most 0.03."], "outcome": "The top is a saddle that was converged on DFT's forces, with a negative curvature along its mode. DFT relaxations from its two sides gave the structures before and after it. Those could stop at 0.05 eV/Å, so either may be a shelf and no true minimum.", "top_above_the_reactants_eV": {"rev-vdW-DF2": 0.91, "r²SCAN+rVV10": 0.89, "optB88-vdW": 0.85, "RPBE": 0.79, "range": "0.12 eV, 14% of their mean size (0.06 eV without RPBE)"}, "reaction_energy_eV": {"rev-vdW-DF2": -0.52, "r²SCAN+rVV10": -0.61, "optB88-vdW": -0.61, "RPBE": -0.52, "range": "0.09 eV, 16% of their mean size (0.09 eV without RPBE)", "signs": "agree"}, "rates": {"about": "By transition-state theory, at kT/h over the highest in free energy of the top and the two sides, with no tunnelling, diffusion or count of equivalent paths. Where two fragments meet, a constant is per site, and is to be multiplied by both coverages. The adsorbate's atoms vibrate harmonically on a rigid slab, with imaginary modes and those under 50 cm⁻¹ raised to that, which understates the entropy of what is loosely bound.", "°C": [200, 300, 400], "forward": {"rev-vdW-DF2_zero_point_change_to_the_top_eV": -0.11, "rev-vdW-DF2_prefactor_over_the_top_at_300_°C_per_s": "3.5e+13", "log10_rate_constant_per_s": {"rev-vdW-DF2": [4.9, 6.5, 7.6], "r²SCAN+rVV10": [5.0, 6.6, 7.7], "optB88-vdW": [5.5, 7.0, 8.1], "RPBE": [6.2, 7.5, 8.5], "range": [1.3, 1.0, 0.9], "range_without_RPBE": [0.6, 0.5, 0.5]}}, "backward": {"rev-vdW-DF2_zero_point_change_to_the_top_eV": -0.03, "rev-vdW-DF2_prefactor_over_the_top_at_300_°C_per_s": "1.2e+13", "log10_rate_constant_per_s": {"rev-vdW-DF2": [-1.9, 0.7, 2.6], "r²SCAN+rVV10": [-2.8, 0.0, 2.0], "optB88-vdW": [-2.3, 0.4, 2.3], "RPBE": [-0.7, 1.8, 3.5], "range": [2.1, 1.8, 1.5], "range_without_RPBE": [0.9, 0.7, 0.6]}}}, "in_rev-vdW-DF2": {"apart": {"CH3N(CH)CH3*": "C to 1 Al and 1 Cu; N to 1 Al", "N(CH3)2*": "N to 1 Al and 1 Cu", "CH*": "C to 3 Al and 1 Cu"}, "along_the_path": {"before": {"eV_against_the_top_on_the_structures_mesh": -0.79, "parting_C1–N3_Å": 1.51, "bonded": "C to 2 Al and 1 Cu; N to 1 Al"}, "top": {"eV_against_the_top_on_the_structures_mesh": 0.0, "parting_C1–N3_Å": 2.2, "bonded": "C to 2 Al and 1 Cu; N to 1 Al"}, "after": {"eV_against_the_top_on_the_structures_mesh": -1.14, "parting_C1–N3_Å": 3.21, "bonded": "C to 2 Al and 1 Cu; N to 1 Al and 1 Cu"}}, "at_the_top": {"bonds_to_the_slab_Å": {"C1–Cu(s)": [1.91], "C1–Al(s)": [1.98, 2.13], "N3–Al(s)": [1.87]}, "own_bonds_Å": {"N3–C4": 1.45, "N3–C8": 1.45}, "bader_charge_e": -1.65, "bader_charges_e": {"C1": -1.23, "N3": -1.2, "C4": 0.33, "C8": 0.33}, "work_function_eV": {"clean": 4.6, "with_it": 4.06}, "d_band_centre_of_the_bonded_atoms_when_clean_eV": -3.3, "largest_move_of_a_slab_atom_Å": 0.4, "wavenumbers_cm-1": "208i 63 115 144 217 225 231 262 293 467 496 539 647 806 922 1025 1064 1106 1152 1223 1382 1401 1408 1426 1427 1446 2883 2887 2934 2939 2971 2983 3019", "structure_Å": "C1 0.00 0.00 0.81; H2 -0.42 0.21 1.80; N3 1.86 -0.62 1.80; C4 2.24 0.48 2.66; H5 1.55 0.58 3.52; H6 3.26 0.34 3.05; H7 2.23 1.43 2.09; C8 1.64 -1.86 2.52; H9 0.90 -1.71 3.33; H10 2.58 -2.23 2.98; H11 1.26 -2.64 1.84; Al(s) -0.82 -1.29 -0.46; Cu(s) 0.34 1.52 -0.31; Al(s) 1.88 -0.47 -0.06"}}, "run_times": ["a search for a fragment's poses with the learned potential PET-MAD (83 atoms): 547 s on 16 vCPUs (Intel Xeon).", "a search for a step's saddles with the learned potential PET-MAD (83 atoms): 1,043 s on 16 vCPUs (Intel Xeon).", "rev-vdW-DF2 search for a saddle and its ends in our DFT code, with the learned potential PET-MAD choosing the steps (83 atoms): 797 s on 16 vCPUs (AMD EPYC).", "rev-vdW-DF2 relaxation of a slab in our DFT code (72 atoms): 53 s on 16 vCPUs (Intel Xeon).", "rev-vdW-DF2 single point on a slab in our DFT code, with a search for lower electronic states, 3 runs (72 to 83 atoms): 18 to 440 s each on 16 vCPUs (AMD EPYC, Intel Xeon).", "r²SCAN+rVV10 single point on a slab in our DFT code, with a search for lower electronic states, 2 runs (72 to 83 atoms): 152 to 160 s each on 16 vCPUs (AMD EPYC, Intel Xeon).", "optB88-vdW single point on a slab in our DFT code, with a search for lower electronic states, 2 runs (72 to 83 atoms): 28 to 91 s each on 16 vCPUs (AMD EPYC, Intel Xeon).", "RPBE single point on a slab in our DFT code, with a search for lower electronic states, 2 runs (72 to 83 atoms): 21 to 33 s each on 16 vCPUs (AMD EPYC).", "searches for saddles and their ends with a learned potential, and not DFT (83 atoms): 6 s on one shared H100.", "rev-vdW-DF2 force constants of an adsorbate by finite differences in our DFT code, 2 runs (83 atoms): 345 to 928 s each on 16 vCPUs (AMD EPYC, Intel Xeon)."]}